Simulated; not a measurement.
{"formula": "Ca2RhIr3Si4", "space_group": "P-4m2", "property": "Bader charges", "method": {"name": "r²SCAN, with Bader's analysis of the density", "program": "our DFT code", "known_error": "In our tests on over 100 crystals, our DFT code's and VASP's mean charges of an element differed by 0.01 e in the median, and by about 0.3 e at most, in perchlorates, where our DFT code's match a calculation with all the electrons."}, "notes": ["Sites are numbered by element in the order of the structure's list, and are given only where an element's atoms differ by 0.05 e or more.", "A Bader charge is not an oxidation state: in a salt it's usually smaller, and in an alloy it also counts how the atoms share the space.", "Our own script averages the atoms' charges, and gives any maximum of the density on a bond between two like atoms of a non-metal or metalloid to those atoms.", "Electrons between the atoms, as in an electride, count as an atom's unless the density has a maximum there.", "The values leave out spin–orbit coupling."], "structure": {"cell": {"a": 4.113, "c": 9.871}, "sites": [["Ca", "2g", 0, 0.5, 0.2512], ["Rh", "1a", 0, 0, 0], ["Ir", "1b", 0.5, 0.5, 0], ["Ir", "2g", 0, 0.5, 0.6288], ["Si", "1c", 0.5, 0.5, 0.5], ["Si", "1d", 0, 0, 0.5], ["Si", "2g", 0, 0.5, 0.8745]], "relaxed_in": "r²SCAN", "starting_structure": "a calculated one from the Alexandria database"}, "values": {"mean_charges_e": {"Ca": 1.43, "Rh": -0.91, "Ir": -2.05, "Si": 1.05}, "charges_of_unlike_sites_e": {"Ir1": -1.67, "Ir2": -2.24, "Si1": 1.19, "Si2": 1.19, "Si3": 0.91}, "mean_basin_volumes_Å3": {"Ca": 12.4, "Rh": 19.4, "Ir": 25.6, "Si": 11.5}}, "ground_state": {"method": "r²SCAN", "program": "our DFT code", "energy_above_hull_meV_per_atom": 51, "magnetic_order": "none"}, "run_times": {"this_property": ["Our DFT code, r²SCAN single point with Bader charges (10 atoms, 576 k-points): 56 s on 4 vCPUs (AMD EPYC)."]}}